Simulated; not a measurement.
{"formula": "SrCu6Al6", "space_group": "Immm", "property": "electric field gradients and quadrupole couplings", "method": {"name": "r²SCAN", "program": "dft", "known_error": "In our tests on 74 crystals, 83 quadrupole couplings of various elements lay typically 10% from the measured ones, and within 25% four times in five, though small ones can be far off."}, "notes": ["The gradients are for atoms at rest. Vzz is the tensor's principal value of largest size. A coupling is the size of eQVzz/h, for the isotope's tabulated quadrupole moment Q (Stone, IAEA, INDC(NDS)-0833, 2021). A site's number counts its element's sites in the structure's order."], "caution": "Some of these results are doubtful; see the notes after them.", "values": {"sites": {"Sr": {"Vzz_1e21_V_per_m2": -1.23, "asymmetry": 0.44, "isotope": "87Sr", "quadrupole_coupling_size_MHz": 9.1, "highest_NQR_line_MHz": 1.49}, "Cu1": {"Vzz_1e21_V_per_m2": 2.72, "asymmetry": 0.71, "Vzz_axis": "along b", "isotope": "63Cu", "quadrupole_coupling_size_MHz": 14.5, "highest_NQR_line_MHz": 7.81}, "Cu2": {"Vzz_1e21_V_per_m2": 2.75, "asymmetry": 0.57, "Vzz_axis": "at 81° to its shortest bond (to Cu)", "isotope": "63Cu", "quadrupole_coupling_size_MHz": 14.7, "highest_NQR_line_MHz": 7.71}, "Al1": {"Vzz_1e21_V_per_m2": -1.58, "asymmetry": 0.58, "isotope": "27Al", "quadrupole_coupling_size_MHz": 5.58, "highest_NQR_line_MHz": 1.58}, "Al2": {"Vzz_1e21_V_per_m2": 1.83, "asymmetry": 0.49, "isotope": "27Al", "quadrupole_coupling_size_MHz": 6.49, "highest_NQR_line_MHz": 1.87}, "Al3": {"Vzz_1e21_V_per_m2": 2.17, "asymmetry": 0.42, "isotope": "27Al", "quadrupole_coupling_size_MHz": 7.69, "highest_NQR_line_MHz": 2.23}}}, "structure": {"cell": {"a": 5.02, "b": 8.691, "c": 8.831}, "sites": [["Sr", "2a", 0, 0, 0], ["Cu", "4h", 0, 0.2636, 0.5], ["Cu", "8k", 0.25, 0.25, 0.25], ["Al", "4g", 0, 0.3491, 0], ["Al", "4i", 0, 0, 0.3525], ["Al", "4j", 0.5, 0, 0.2129]], "relaxed_in": "r²SCAN", "starting_structure": "a calculated one from the Alexandria database"}, "ground_state": {"method": "r²SCAN", "program": "dft", "energy_above_hull_meV_per_atom": 78, "magnetic_order": "none"}, "notes_on_the_results": {"notes": ["By Löwdin's projections, Cu1's d orbitals hold 9.72 electrons, and dxy + dx²−y² − (dxz + dyz)/2 − dz² is +0.01, with z along the axis of Vzz; Cu2's d orbitals hold 9.71 electrons, and dxy + dx²−y² − (dxz + dyz)/2 − dz² is +0.03, with z along the axis of Vzz. These counts move charge from anions to cations, so they compare only between sites with like neighbours, and to about 0.03 electron. A positive imbalance makes Vzz more positive, but uneven p orbitals, which aren't counted, often outweigh it.", "At Sr, Al1, Al2 and Al3, a coarser mesh of k-points may change the gradient by up to a quarter, or by 0.04 × 10²¹ V/m² where it is small."]}, "run_times": {"this_property": ["r²SCAN single point with electric field gradients, 2 runs (13 atoms): 8 s (500 k-points) and 19 s (1,215 k-points) on 16 vCPUs (AMD EPYC).", "r²SCAN single point (13 atoms, 500 k-points): 12 s on 16 vCPUs (AMD EPYC).", "Together these used 10 vCPU-minutes."]}}